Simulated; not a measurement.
{"material": "amorphous B₆₈H₁₂C₁₁N₉ at 2.025 g/cm³", "family": "covalent amorphous films", "design": {"base": "B", "second": "N", "second_percent": 9, "third": "H", "third_percent": 12, "fourth": "C", "fourth_percent": 11, "packing": 78}, "nominal_atomic_percent": {"B": 68.0, "C": 11.0, "H": 12.0, "N": 9.0}, "method": "One cell of this glass, which learned potentials quenched from the melt and DFT then relaxed. One cell's values scatter about the glass's. Springs hindered gas molecules from forming while it was hot, and where there is Si they also hinder any O from bonding to C or H. The density is an input. So fast a quench leaves far more dangling bonds than a real film has, and the composition may really crystallise or unmix. VASP then calculated the cells in r²SCAN+rVV10 at one k-point, without spin. A cell counts as relaxed if no force is over 0.15 eV/Å. A learned potential proposes how the ions follow a strain or a field, and directions in which it slides are pinned. That can leave one cell's modulus a fifth too high. The moduli are Voigt's averages, an upper bound. Neighbours are counted within 0.4 Å of the sum of their covalent radii but not across four-membered rings, and their means are over the atoms other than hydrogen. The mean bond length averages each kind of bond's median, and leaves out bonds to hydrogen. The formation energy is from the elements' crystals and molecules, whose runs had their own cutoff and k-meshes, with no correction. The electrons' responses are plain r²SCAN's. The spectrum is of independent electrons on a finer mesh, with the empty bands raised by HSE06's shift. The index is at 633 nm, from ε∞ in a finite field, with that spectrum's dispersion. A defect's absorption can pull a cell's index below √ε∞.", "check_against_measurements": {"summary": "Against measurements on deposited films, at their measured densities, this method's mean error, and its root-mean-square error in a change, were: Young's modulus 15% high and 31% (9 cases, and 4 with no value); index 31% high and 76% (10 cases, and 7 with no value); dielectric constant κ 4% low and 23% (13 cases, and 1 with no value). Over amorphous materials of all sorts, they were 1% high and 2% for 50 bond lengths, and 1% high and 13% for 53 coordination numbers. The index did no better than predicting no change. No formation energy or thermal conductivity was compared.", "properties": {"Young's modulus": {"bar": "missed, with an error in a change of 31%, against a bar of 22% and 143% for predicting no change", "least_change_taken_as_resolved": "37%"}, "dielectric constant κ": {"bar": "missed, with an error in a change of 23%, against a bar of 15% and 40% for predicting no change", "least_change_taken_as_resolved": "27%"}, "mean bond length": {"bar": "missed, with an error in a change of 2.7% among films, against a bar of 2% and 22% for predicting no change", "least_change_taken_as_resolved": "4%"}, "mean coordination number": {"bar": "missed, with an error in a change of 13% (15% among films), against a bar of 10% and 69% for predicting no change", "least_change_taken_as_resolved": "17%"}}, "failed": {"refractive index": "an error in a change of 76%, against a bar of 3.5% and 18% for predicting no change"}}, "atoms_in_the_cell": {"B": 75, "C": 12, "H": 13, "N": 10}, "density_g_per_cm3": 2.025, "youngs_modulus_gpa": 216.603, "mean_coordination": 4.784, "mean_bond_length_angstrom": 1.734, "formation_energy_ev_per_atom": 0.046, "pressure_gpa": -8.523, "bulk_modulus_gpa": 113.774, "shear_modulus_gpa": 91.572, "hse06_gap_between_levels_at_gamma_ev": 0.949, "failures": ["It gave no response to a field. Its ε∞ was very uneven or far too large, as a level in the gap can make it, and is left out."], "structure_from_the_learned_potential": {"cubic_cell_side_angstrom": 9.686, "positions_angstrom": {"B": [[6.884, 5.888, 8.61], [1.471, 0.566, 0.468], [5.491, 7.565, 5.674], [9.062, 3.997, 3.18], [0.304, 1.683, 6.156], [0.41, 1.883, 1.419], [4.317, 2.881, 7.721], [7.92, 9.212, 6.028], [4.355, 0.482, 7.487], [7.542, 0.307, 4.444], [3.01, 9.185, 2.724], [2.85, 7.613, 3.748], [7.025, 5.278, 7.066], [8.924, 3.287, 1.498], [1.865, 7.713, 2.297], [7.219, 4.559, 5.564], [1.435, 7.994, 6.741], [2.729, 3.251, 3.594], [8.991, 9.274, 2.606], [2.663, 6.485, 6.518], [6.629, 5.545, 4.207], [0.91, 3.314, 4.081], [3.21, 4.475, 2.386], [4.561, 0.003, 2.024], [4.32, 1.578, 1.422], [6.985, 8.21, 4.938], [2.142, 7.646, 5.359], [9.05, 6.606, 1.069], [6.17, 1.264, 6.22], [2.508, 8.897, 8.612], [5.899, 5.773, 5.822], [7.595, 1.083, 8.462], [0.268, 8.104, 1.555], [8.474, 7.461, 5.736], [2.14, 1.591, 7.83], [8.513, 6.35, 9.144], [5.714, 9.208, 7.757], [2.733, 8.923, 0.992], [1.163, 6.659, 1.01], [6.643, 9.064, 0.46], [4.257, 6.306, 5.905], [0.685, 3.598, 0.497], [1.69, 1.973, 2.809], [3.202, 2.75, 1.956], [2.41, 4.094, 0.844], [9.359, 6.76, 4.137], [4.058, 7.613, 4.75], [8.156, 6.516, 7.443], [9.23, 0.448, 5.267], [7.634, 6.916, 3.96], [6.694, 3.857, 8.187], [9.363, 2.708, 8.29], [2.403, 6.553, 9.446], [1.908, 5.894, 7.896], [0.087, 4.986, 1.717], [0.554, 5.185, 3.476], [0.788, 6.921, 8.764], [8.371, 5.14, 4.337], [1.964, 2.278, 0.924], [0.453, 8.039, 3.31], [2.071, 3.955, 8.362], [4.552, 5.031, 8.861], [1.778, 5.493, 2.183], [7.175, 8.577, 3.098], [0.021, 5.432, 7.955], [2.209, 4.915, 3.826], [8.565, 7.55, 2.611], [0.374, 8.231, 5.144], [9.425, 0.173, 0.83], [0.482, 0.106, 8.647], [0.572, 9.629, 3.94], [9.445, 2.288, 3.013], [4.86, 7.511, 9.278], [8.65, 5.427, 6.324], [2.868, 6.168, 4.787]], "C": [[0.548, 1.457, 7.778], [1.016, 8.393, 8.139], [6.005, 8.805, 1.943], [4.647, 4.96, 2.643], [2.961, 5.051, 9.161], [8.92, 0.867, 3.648], [2.006, 0.546, 3.514], [7.723, 2.661, 8.682], [7.598, 3.071, 0.597], [8.071, 0.019, 9.55], [0.488, 3.968, 8.571], [3.323, 7.859, 9.52]], "H": [[7.09, 3.385, 5.487], [2.536, 0.778, 4.446], [5.506, 8.128, 6.857], [6.953, 2.323, 1.067], [8.249, 8.783, 8.966], [4.787, 5.081, 5.837], [4.843, 1.874, 0.392], [5.921, 1.752, 4.179], [1.244, 3.518, 6.137], [3.466, 2.856, 4.449], [5.593, 7.782, 1.879], [4.22, 1.954, 5.931], [7.022, 4.003, 0.658]], "N": [[2.862, 2.864, 7.789], [3.031, 0.406, 7.875], [5.428, 6.171, 9.066], [4.827, 1.785, 6.745], [6.985, 0.372, 7.151], [0.771, 2.867, 5.516], [5.194, 3.809, 8.331], [5.667, 5.093, 3.187], [6.457, 1.24, 4.87], [5.849, 8.582, 9.073]]}}, "structure_relaxed_by_dft": {"cubic_cell_side_angstrom": 9.686, "positions_angstrom": {"B": [[6.939, 5.973, 8.603], [1.525, 0.69, 0.527], [5.5, 7.588, 5.62], [8.991, 3.907, 3.274], [0.305, 1.696, 6.149], [0.355, 1.905, 1.453], [4.315, 2.929, 7.683], [7.938, 9.203, 6.032], [4.376, 0.503, 7.507], [7.559, 0.322, 4.497], [2.952, 9.308, 2.668], [2.827, 7.739, 3.708], [7.022, 5.262, 7.06], [8.829, 3.269, 1.545], [1.92, 7.824, 2.27], [7.079, 4.591, 5.536], [1.453, 7.994, 6.716], [2.677, 3.292, 3.579], [9.057, 9.224, 2.598], [2.653, 6.584, 6.511], [6.654, 5.578, 4.155], [0.912, 3.352, 4.08], [3.18, 4.465, 2.352], [4.901, 0.072, 2.134], [4.28, 1.479, 2.0], [6.99, 8.251, 4.925], [2.14, 7.681, 5.32], [9.093, 6.529, 1.104], [6.183, 1.288, 6.223], [2.57, 8.871, 8.546], [5.877, 5.848, 5.807], [7.618, 1.1, 8.425], [0.288, 8.027, 1.61], [8.452, 7.47, 5.784], [2.146, 1.633, 7.819], [8.545, 6.299, 9.146], [5.756, 9.248, 7.759], [2.692, 8.985, 0.95], [1.285, 6.784, 1.014], [6.772, 9.065, 0.417], [4.202, 6.352, 5.81], [0.66, 3.718, 0.596], [1.638, 2.009, 2.795], [3.185, 2.744, 1.956], [2.475, 4.07, 0.787], [9.33, 6.749, 4.18], [4.141, 7.575, 4.57], [8.182, 6.49, 7.405], [9.255, 0.438, 5.279], [7.61, 6.937, 3.945], [6.733, 3.864, 8.134], [9.368, 2.723, 8.326], [2.482, 6.573, 9.435], [1.906, 5.898, 7.886], [9.51, 4.892, 1.788], [0.447, 5.143, 3.453], [0.854, 6.931, 8.838], [8.412, 5.043, 4.439], [1.888, 2.347, 0.889], [0.5, 8.001, 3.358], [2.065, 4.01, 8.321], [4.587, 5.061, 8.841], [1.578, 5.312, 1.953], [7.256, 8.534, 3.09], [0.053, 5.438, 7.955], [2.127, 4.949, 3.745], [8.591, 7.492, 2.631], [0.335, 8.279, 5.18], [9.516, 0.215, 0.774], [0.37, 0.094, 8.574], [0.585, 9.628, 3.965], [9.379, 2.245, 3.014], [4.911, 7.557, 9.263], [8.619, 5.307, 6.302], [2.889, 6.237, 4.631]], "C": [[0.546, 1.478, 7.787], [1.027, 8.41, 8.156], [6.176, 8.814, 1.922], [4.625, 4.948, 2.645], [3.01, 5.075, 9.159], [8.873, 0.816, 3.616], [1.976, 0.604, 3.509], [7.71, 2.658, 8.697], [7.529, 2.961, 0.622], [8.185, 0.046, 9.481], [0.492, 3.984, 8.661], [3.382, 7.902, 9.47]], "H": [[6.78, 3.453, 5.42], [2.519, 0.857, 4.436], [5.413, 8.257, 6.769], [6.989, 2.108, 1.06], [8.322, 8.767, 8.933], [4.756, 5.143, 5.844], [4.558, 0.798, 0.914], [5.974, 1.785, 4.166], [1.248, 3.534, 6.144], [3.436, 2.91, 4.428], [5.758, 7.79, 1.794], [4.233, 1.929, 5.916], [6.842, 3.81, 0.733]], "N": [[2.856, 2.912, 7.74], [3.038, 0.436, 7.886], [5.458, 6.21, 9.043], [4.837, 1.794, 6.741], [7.002, 0.386, 7.14], [0.778, 2.882, 5.52], [5.217, 3.82, 8.308], [5.664, 5.107, 3.16], [6.476, 1.26, 4.875], [5.927, 8.614, 9.064]]}}, "run_times": ["melt and quenches on learned NEPs in LAMMPS, and an anneal on PET-MAD-S 1.6, 6 runs (106 to 110 atoms): 5,816 to 6,937 s each on 4 vCPUs (AMD EPYC).", "r²SCAN+rVV10 relaxation in VASP, 6 runs (106 to 110 atoms): 526 to 1,326 s each on 16 vCPUs (AMD EPYC, Intel Xeon).", "r²SCAN response to a field in VASP, 4 runs (106 to 110 atoms): 866 to 1,137 s each on 16 vCPUs (AMD EPYC).", "r²SCAN+rVV10 force constants in VASP, 4 runs (106 to 110 atoms): 509 to 651 s each on 16 vCPUs (AMD EPYC).", "r²SCAN+rVV10 elastic constants in VASP, 6 runs (106 to 110 atoms): 669 to 1,182 s each on 16 vCPUs (AMD EPYC, Intel Xeon).", "HSE06 levels in VASP, 4 runs (106 to 110 atoms): 73 to 122 s each on 16 vCPUs (AMD EPYC).", "r²SCAN optical spectrum in VASP, 4 runs (106 to 110 atoms): 195 to 362 s each on 16 vCPUs (AMD EPYC, Intel Xeon)."]}